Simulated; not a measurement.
{"material": "amorphous Nd₀.₆Sc₀.₄O₁.₅ on 4H-SiC", "family": "amorphous insulators on GaN and silicon carbide", "design": {"channel": "4H-SiC", "host": "Nd", "guest": "Sc", "share": 0.4, "nitrogen": 0}, "what": "one cell of amorphous Nd₀.₆Sc₀.₄O₁.₅", "formula": "Nd24Sc16O60", "method": "Quenched from the melt with the learned potential PET-MAD, which also gave the vibrations, and relaxed with its cell in r²SCAN (our DFT code). The gap with vibrations is from one snapshot, so its difference from the gap at rest is noisy. A gap is at Γ. It passes over one filled level for every 20 anions, and up to as many empty ones that are spread over fewer than ten atoms. The optical permittivity is from r²SCAN in VASP.", "check_against_measurements": {"summary": "Barriers for holes were compared with 18 photoemission values from three groups, mostly of simple oxides on GaN. A change of insulator within one group's values was 0.63 eV off, against 1.03 eV for predicting no change, but among the metal oxides alone it was hardly better than predicting no change. Barriers for electrons failed the same check (1.6 eV off, no better than no change), and oxynitrides, the interface's own dipole and the other properties are unchecked.", "properties": {"barrier for holes": {"bar": "missed, with an error in a change of 0.63 eV, where 0.5 was allowed and predicting no change gives 1.03", "least_change_taken_as_resolved": "0.65 eV"}}, "failed": {"barrier for electrons": "an error in a change of 1.63 eV, against a bar of 0.50 and 1.60 for predicting no change"}}, "known_limit": "Against 12 measured cases on GaN and SiC, ten of this method's conduction edges were within about 0.8 eV, as often high as low. MgO's was about 3 eV too low, and that of an oxide of Al and Ti 1.5 eV too high. So a change in the barrier for electrons between insulators was no better than predicting none. Where our DFT code holds a lanthanide's 4f shell in the core, it uses pslibrary's PAW files with an added f projector. That projector was set by agreement with VASP, so a repeat in VASP isn't wholly independent.", "caveats": ["The learned potential treated Nd as La. DFT has Nd with its 4f shell in the core, so the edges leave out any 4f levels.", "By our own rule, a cell is partly crystallised if its cations' strongest Bragg peak is over half a perfect crystal's. Glassy ones have 0.15 to 0.4 of it, and some lie between.", "The hybrid's gaps of these glasses can miss those of real films by about 2 eV either way. Silica's is 9.9 eV against a measured 8.9 (Afanas'ev and Stesmans, 2000), and MgO's barriers on GaN are 2.3 eV for holes and 0.1 for electrons, against a measured 1.2 and 2.8 (Supardan and colleagues, 2019)."], "quench_ps": 13.8, "partly_crystallised": false, "density_g_cm3": 5.594, "optical_permittivity_zz": 4.146, "gap_ev": {"r2scan": 3.919, "hse06": 4.869, "dielectric_dependent_pbe0": 5.531, "dielectric_dependent_pbe0_with_vibrations": 5.085}, "cations": {"Nd": {"anions_around": 6.417, "median_bond_angstrom": 2.417}, "Sc": {"anions_around": 5.562, "median_bond_angstrom": 2.096}}, "largest_force_left_ev_angstrom": 0.122, "structure_from_learned_potential": {"lattice_angstrom": [[11.784, 0.0, 0.0], [0.0, 11.784, 0.0], [0.0, 0.0, 11.784]], "sites_fractional": [["Nd", 0.2551, 0.5957, 0.4614], ["O", 0.2177, 0.4629, 0.3109], ["O", 0.653, 0.3812, 0.0412], ["Sc", 0.9833, 0.9441, 0.8535], ["Nd", 0.133, 0.0602, 0.0695], ["Nd", 0.8774, 0.4732, 0.3891], ["Sc", 0.5943, 0.3155, 0.5295], ["Nd", 0.4215, 0.7333, 0.7091], ["O", 0.535, 0.1849, 0.1402], ["O", 0.6385, 0.0094, 0.0173], ["O", 0.8559, 0.0283, 0.7539], ["Nd", 0.0458, 0.0769, 0.3862], ["O", 0.1692, 0.7165, 0.3177], ["Sc", 0.1278, 0.237, 0.8422], ["O", 0.4826, 0.5413, 0.8549], ["Sc", 0.8546, 0.6797, 0.8795], ["Nd", 0.3708, 0.2501, 0.0485], ["O", 0.5162, 0.6782, 0.1077], ["Nd", 0.3446, 0.5965, 0.1835], ["Sc", 0.822, 0.2189, 0.5357], ["O", 0.6646, 0.1692, 0.6008], ["O", 0.1656, 0.1652, 0.6887], ["Sc", 0.8537, 0.1846, 0.8205], ["O", 0.1963, 0.1912, 0.4528], ["Sc", 0.5465, 0.6682, 0.9452], ["Nd", 0.8539, 0.4126, 0.0154], ["O", 0.9658, 0.5006, 0.5812], ["O", 0.704, 0.6114, 0.9512], ["Sc", 0.8257, 0.4437, 0.6829], ["Nd", 0.5883, 0.3589, 0.2348], ["Nd", 0.133, 0.5439, 0.8914], ["O", 0.021, 0.6721, 0.7998], ["Sc", 0.156, 0.7979, 0.7337], ["O", 0.3022, 0.881, 0.6825], ["Nd", 0.2969, 0.0648, 0.581], ["Nd", 0.3781, 0.4193, 0.6935], ["O", 0.6944, 0.5103, 0.3048], ["Nd", 0.711, 0.6484, 0.1662], ["O", 0.5838, 0.3798, 0.7002], ["O", 0.6749, 0.7495, 0.3485], ["Nd", 0.5762, 0.6041, 0.4461], ["O", 0.4261, 0.5862, 0.5873], ["O", 0.991, 0.8831, 0.3131], ["O", 0.5062, 0.2754, 0.8919], ["O", 0.4369, 0.2422, 0.5971], ["Sc", 0.086, 0.809, 0.4358], ["Nd", 0.1063, 0.3897, 0.1663], ["O", 0.7524, 0.4002, 0.5369], ["O", 0.0146, 0.9063, 0.0424], ["O", 0.8278, 0.7959, 0.1642], ["O", 0.987, 0.1038, 0.1965], ["O", 0.8645, 0.054, 0.4908], ["Sc", 0.549, 0.1956, 0.7348], ["O", 0.002, 0.1198, 0.8989], ["O", 0.2609, 0.4122, 0.5339], ["Nd", 0.8292, 0.9684, 0.0885], ["Nd", 0.0306, 0.7295, 0.1575], ["O", 0.1272, 0.7049, 0.5752], ["O", 0.5119, 0.8138, 0.8654], ["O", 0.8164, 0.6115, 0.7212], ["O", 0.9092, 0.6445, 0.3], ["O", 0.4087, 0.4059, 0.1744], ["O", 0.5055, 0.4042, 0.4152], ["O", 0.9971, 0.8634, 0.6996], ["O", 0.1582, 0.9525, 0.4814], ["O", 0.4724, 0.0389, 0.371], ["Nd", 0.3257, 0.3081, 0.3696], ["O", 0.8055, 0.1969, 0.0414], ["Nd", 0.8269, 0.1961, 0.2474], ["Nd", 0.3442, 0.9736, 0.8795], ["O", 0.699, 0.8993, 0.6171], ["Nd", 0.5137, 0.991, 0.1849], ["O", 0.6917, 0.2361, 0.3904], ["Nd", 0.6418, 0.0224, 0.455], ["O", 0.4201, 0.641, 0.3539], ["O", 0.8301, 0.8479, 0.9003], ["O", 0.2193, 0.2327, 0.1804], ["Sc", 0.6426, 0.1859, 0.9978], ["O", 0.686, 0.1492, 0.8354], ["O", 0.9087, 0.2722, 0.6785], ["Sc", 0.9619, 0.668, 0.6342], ["O", 0.7839, 0.3761, 0.8376], ["O", 0.9346, 0.6001, 0.0114], ["O", 0.9091, 0.7819, 0.507], ["O", 0.723, 0.0134, 0.2636], ["Sc", 0.8396, 0.7979, 0.3466], ["O", 0.1733, 0.5719, 0.085], ["O", 0.9473, 0.2695, 0.426], ["Nd", 0.0961, 0.3192, 0.5823], ["O", 0.4754, 0.0443, 0.7513], ["O", 0.2644, 0.6726, 0.7969], ["Nd", 0.6663, 0.9478, 0.8112], ["O", 0.2465, 0.1598, 0.9247], ["O", 0.3504, 0.0202, 0.075], ["O", 0.0561, 0.3592, 0.9693], ["Sc", 0.8663, 0.9282, 0.6095], ["O", 0.9068, 0.3816, 0.2087], ["O", 0.1893, 0.3881, 0.7716], ["Sc", 0.6081, 0.42, 0.8706], ["O", 0.1574, 0.9146, 0.8651]]}, "structure_after_r2scan": {"lattice_angstrom": [[11.607, -0.6, 0.255], [-0.6, 11.118, -0.175], [0.255, -0.175, 11.868]], "sites_fractional": [["Nd", 0.288, 0.6182, 0.4825], ["O", 0.229, 0.4719, 0.3309], ["O", 0.6315, 0.3801, 0.0375], ["Sc", 0.9885, 0.9917, 0.7758], ["Nd", 0.1564, 0.0366, 0.1373], ["Nd", 0.8885, 0.5072, 0.3852], ["Sc", 0.6012, 0.2914, 0.5232], ["Nd", 0.4575, 0.797, 0.6775], ["O", 0.53, 0.1875, 0.1491], ["O", 0.6578, 0.0037, 0.0085], ["O", 0.8429, 0.0254, 0.6862], ["Nd", 0.0613, 0.0857, 0.3987], ["O", 0.2529, 0.7292, 0.3191], ["Sc", 0.103, 0.2429, 0.8838], ["O", 0.4873, 0.5384, 0.8617], ["Sc", 0.8585, 0.6876, 0.8714], ["Nd", 0.3811, 0.2447, 0.039], ["O", 0.4957, 0.7402, 0.0991], ["Nd", 0.3492, 0.6093, 0.1976], ["Sc", 0.8174, 0.154, 0.5665], ["O", 0.6366, 0.1235, 0.611], ["O", 0.0927, 0.1544, 0.7277], ["Sc", 0.8514, 0.2531, 0.8506], ["O", 0.1852, 0.1978, 0.5154], ["Sc", 0.5461, 0.6866, 0.9419], ["Nd", 0.8372, 0.4476, 0.0563], ["O", 0.9383, 0.4798, 0.5727], ["O", 0.7041, 0.6468, 0.9738], ["Sc", 0.7827, 0.4429, 0.6744], ["Nd", 0.5637, 0.3966, 0.2334], ["Nd", 0.1293, 0.5542, 0.8936], ["O", 0.0256, 0.6523, 0.7739], ["Sc", 0.1546, 0.7814, 0.6935], ["O", 0.3003, 0.8257, 0.5906], ["Nd", 0.2585, 0.059, 0.6289], ["Nd", 0.3879, 0.4276, 0.709], ["O", 0.7465, 0.5214, 0.2338], ["Nd", 0.6735, 0.6965, 0.1813], ["O", 0.6089, 0.3722, 0.6978], ["O", 0.7003, 0.7916, 0.3507], ["Nd", 0.6323, 0.6383, 0.4796], ["O", 0.4589, 0.6091, 0.5884], ["O", 0.0692, 0.9035, 0.2809], ["O", 0.4699, 0.2807, 0.8704], ["O", 0.419, 0.2376, 0.6207], ["Sc", 0.1287, 0.8026, 0.4053], ["Nd", 0.1364, 0.367, 0.1807], ["O", 0.711, 0.4555, 0.5025], ["O", 0.1479, 0.8613, 0.03], ["O", 0.8605, 0.8084, 0.1636], ["O", 0.9742, 0.0989, 0.1966], ["O", 0.8624, 0.9758, 0.4508], ["Sc", 0.5233, 0.1745, 0.7359], ["O", 0.9481, 0.1116, 0.9058], ["O", 0.2541, 0.4381, 0.5672], ["Nd", 0.8455, 0.9911, 0.0651], ["Nd", 0.053, 0.7194, 0.1407], ["O", 0.1111, 0.681, 0.5404], ["O", 0.5195, 0.8281, 0.8578], ["O", 0.7946, 0.6219, 0.7199], ["O", 0.9856, 0.6859, 0.3261], ["O", 0.3822, 0.4047, 0.1617], ["O", 0.5049, 0.315, 0.3986], ["O", 0.9723, 0.8392, 0.6668], ["O", 0.1375, 0.95, 0.5041], ["O", 0.4734, 0.9561, 0.3433], ["Nd", 0.3102, 0.3118, 0.4065], ["O", 0.8048, 0.2292, 0.0672], ["Nd", 0.8336, 0.2036, 0.2673], ["Nd", 0.3079, 0.9005, 0.9037], ["O", 0.6477, 0.8408, 0.597], ["Nd", 0.5091, 0.9755, 0.1628], ["O", 0.7177, 0.2001, 0.4281], ["Nd", 0.637, 0.9849, 0.4212], ["O", 0.5174, 0.5902, 0.3098], ["O", 0.8469, 0.8716, 0.881], ["O", 0.2034, 0.1966, 0.2717], ["Sc", 0.6487, 0.1906, 0.02], ["O", 0.6798, 0.1728, 0.8487], ["O", 0.8659, 0.2812, 0.6856], ["Sc", 0.9487, 0.6538, 0.6215], ["O", 0.7843, 0.4198, 0.8562], ["O", 0.9528, 0.6184, 0.995], ["O", 0.8426, 0.7102, 0.4941], ["O", 0.7132, 0.0233, 0.232], ["Sc", 0.8776, 0.8261, 0.3337], ["O", 0.179, 0.5606, 0.0883], ["O", 0.9501, 0.2346, 0.4638], ["Nd", 0.073, 0.3289, 0.6125], ["O", 0.4213, 0.0163, 0.755], ["O", 0.2678, 0.7142, 0.803], ["Nd", 0.6853, 0.9655, 0.8172], ["O", 0.1809, 0.221, 0.0281], ["O", 0.35, 0.0314, 0.0589], ["O", 0.9937, 0.3645, 0.9243], ["Sc", 0.829, 0.8689, 0.586], ["O", 0.947, 0.3953, 0.2247], ["O", 0.2051, 0.3853, 0.8057], ["Sc", 0.6064, 0.4192, 0.875], ["O", 0.1637, 0.942, 0.7826]]}, "run_times": ["r²SCAN and HSE06 on the channel's crystal in our DFT code (8 atoms): 8 s on 16 vCPUs (Intel Xeon).", "melt, quench and vibrations of the glass with PET-MAD, 6 runs (100 atoms): 854 to 1,808 s each on 4 vCPUs (AMD EPYC, Intel Xeon).", "r²SCAN relaxation of the glass in our DFT code, 6 runs (100 atoms): 264 to 701 s each on 16 vCPUs (AMD EPYC, Intel Xeon).", "levels of the glass in our DFT code, once with HSE06 and twice with dielectric-dependent PBE0, 6 runs (100 atoms): 231 to 474 s each on 16 vCPUs (AMD EPYC, Intel Xeon).", "melt and quench of the insulator on the channel with PET-MAD, 10 runs (275 atoms): 754 to 4,986 s each on 16 vCPUs (AMD EPYC, Intel Xeon).", "r²SCAN relaxation of the stack in our DFT code, 10 runs (371 atoms): 276 to 831 s each on 16 vCPUs (AMD EPYC, Intel Xeon)."]}